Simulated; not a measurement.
{"formula": "Rh3Ir2", "space_group": "P2_1/m", "property": "Mössbauer parameters", "of": {"nucleus": "193Ir"}, "method": {"name": "r²SCAN", "program": "dft", "known_error": "These runs use's own PAW data, which differ from the ground state's."}, "notes": ["Spin–orbit coupling is left out, which can move the gradients at and beside Ir. In our tests it moved some heavy elements' by next to nothing, and Bi's in Bi₂Se₃ by over half."], "caution": "Some of these results are doubtful; see the notes after them.", "structure": {"cell": {"a": 6.032, "b": 3.817, "c": 6.038, "beta": 90.05}, "sites": [["Rh", "2e", 0.0515, 0.25, 0.1486], ["Rh", "2e", 0.6479, 0.25, 0.9521], ["Rh", "2e", 0.8494, 0.25, 0.5508], ["Ir", "2e", 0.25, 0.25, 0.7477], ["Ir", "2e", 0.4516, 0.25, 0.3517]], "relaxed_in": "r²SCAN", "starting_structure": "a calculated one from the Alexandria database"}, "values": {"sites": {"Ir1": {"isomer_shift_mm_per_s": 0.54, "quadrupole_splitting_mm_per_s": -0.26, "Vzz_1e21_V_per_m2": -1.66, "asymmetry": 0.36, "Vzz_axis": "at 25° to its shortest bond (to Ir)"}, "Ir2": {"isomer_shift_mm_per_s": 0.49, "quadrupole_splitting_mm_per_s": -0.18, "Vzz_1e21_V_per_m2": -1.14, "asymmetry": 0.36, "Vzz_axis": "along its bonds to Ir and Rh"}}, "mean_isomer_shift_mm_per_s": 0.52}, "ground_state": {"method": "r²SCAN", "program": "dft", "energy_above_hull_meV_per_atom": 3, "magnetic_order": "none"}, "notes_on_the_results": {"notes": ["The parameters are for atoms at rest. Velocities are for the γ ray of 73 keV. The splitting has the sign of eQVzz, for the ground level's tabulated quadrupole moment Q of +751 mb (Stone, IAEA, INDC(NDS)-0833, 2021). A site's number counts its element's sites in the structure's order.", "At Ir1, a coarser mesh of k-points changes the quadrupole splitting by 0.02 mm/s.", "At Ir2, a coarser mesh of k-points changes the quadrupole splitting by 0.02 mm/s.", "By Löwdin's projections in the DFT code, Ir1's d orbitals hold 7.82 electrons, and dxy + dx²−y² − (dxz + dyz)/2 − dz² is +0.01, with z along the axis of Vzz; Ir2's d orbitals hold 7.82 electrons, and dxy + dx²−y² − (dxz + dyz)/2 − dz² is +0.01, with z along the axis of Vzz. These counts move charge from anions to cations, so they compare only between sites with like neighbours, and to about 0.03 electron. A positive imbalance makes Vzz more positive, but uneven p orbitals, which aren't counted, often outweigh it.", "The isomer shift is against Ir metal, from the density at the nucleus by a straight line that is fitted to the measured shifts of 7 sites. So few sites make the known error itself unsure, and five of them are complex ions, which we calculated in salts of our own choice."]}, "run_times": {"this_property": ["r²SCAN single point with electric field gradients (10 atoms, 2,744 k-points): 43 s on 16 vCPUs (Intel Xeon).", "r²SCAN single point with electric field gradients on a coarser k-mesh as a check (10 atoms, 1,344 k-points): 1.7 min on 4 vCPUs (Intel Xeon).", "r²SCAN single point (10 atoms, 576 k-points): 18 s on 16 vCPUs (AMD EPYC).", "Together these used 23 vCPU-minutes."]}}